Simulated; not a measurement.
{"formula": "CaFe2AsN", "space_group": "Cmcm", "property": "electric field gradients and quadrupole couplings", "method": {"name": "r²SCAN", "program": "dft", "known_error": "These runs use the DFT code's usual PAW data, as the ground state did."}, "notes": ["The gradients are for atoms at rest. Vzz is the tensor's principal value of largest size. A coupling is the size of eQVzz/h, for the isotope's tabulated quadrupole moment Q (Stone, IAEA, INDC(NDS)-0833, 2021).", "The gradients are those of the magnetic state, whose order, uneven filling of the orbitals or slight distortion can give a site a gradient or an asymmetry that the structure's symmetry forbids. Where it makes a site's atoms differ, the largest is given. An NQR line leaves out the hyperfine field of that order, which would split it.", "The remaining notes are on the crystal's structure and ground state.", "r²SCAN can give a metal moments that are too large, or that the real one lacks, and can choose the wrong order."], "caution": "Some of these results are doubtful; see the notes after them.", "structure": {"cell": {"a": 3.627, "b": 10.995, "c": 7.214}, "sites": [["Ca", "4c", 0, 0.4635, 0.25], ["Fe", "8f", 0, 0.1623, 0.049], ["As", "4c", 0, 0.7349, 0.25], ["N", "4a", 0, 0, 0]], "relaxed_in": "r²SCAN", "starting_structure": "a calculated one from the Alexandria database"}, "values": {"sites": {"Ca": {"Vzz_1e21_V_per_m2": 2.13, "asymmetry": 0.16, "isotope": "43Ca", "quadrupole_coupling_size_MHz": 2.11, "highest_NQR_line_MHz": 0.45}, "Fe": {"Vzz_1e21_V_per_m2": -2.71, "asymmetry": 0.6}, "As": {"Vzz_1e21_V_per_m2": -2.4, "asymmetry": 0.95, "Vzz_axis": "along b", "isotope": "75As", "quadrupole_coupling_size_MHz": 18.0, "highest_NQR_line_MHz": 10.3}, "N": {"Vzz_1e21_V_per_m2": -1.59, "asymmetry": 0.01, "isotope": "14N", "quadrupole_coupling_size_MHz": 0.787, "highest_NQR_line_MHz": 0.591}}}, "ground_state": {"method": "r²SCAN", "program": "dft", "energy_above_hull_meV_per_atom": 0, "magnetic_order": "antiferromagnetic"}, "notes_on_the_results": {"notes": ["By Löwdin's projections in the DFT code, As's p orbital along the axis of Vzz holds 1.38 electrons, and the two across it 1.37 each on average. These counts move charge from anions to cations, so they compare only between sites with like neighbours, and to about 0.03 electron. In our tests an imbalance of under 0.2 electron followed the gradient poorly.", "At Ca, Fe and N, a coarser mesh of k-points may change the gradient by up to a quarter, or by 0.04 × 10²¹ V/m² where it is small.", "Where the asymmetry is near 1, Vzz's sign and axis say little.", "The remaining notes are on the crystal's structure and ground state.", "The ground state's bands, in r²SCAN, touch or overlap only slightly, and that functional can close a real gap."]}, "run_times": {"this_property": ["r²SCAN single point with electric field gradients (20 atoms, 700 k-points, spin-polarised): 1.8 min on 16 vCPUs (Intel Xeon).", "r²SCAN single point with electric field gradients on a coarser k-mesh as a check (20 atoms, 300 k-points, spin-polarised): 44 s on 16 vCPUs (Intel Xeon).", "r²SCAN single point (20 atoms, 300 k-points, spin-polarised): 91 s on 16 vCPUs (AMD EPYC).", "Together these used 65 vCPU-minutes."]}}